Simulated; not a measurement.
{"formula": "K3NdTb2Te6", "space_group": "C2/m", "property": "effective masses", "method": {"name": "r²SCAN+rVV10 without spin–orbit coupling or phonons, as the bare bands' conductivity masses, averaged over each edge's carriers at 300 K", "program": "Our DFT code and BoltzTraP2 26.3.1", "known_error": "We have no test with 4f electrons in the core, and in our tests against HSE06 with spin–orbit coupling, r²SCAN's mean masses were 8% off for the electrons of 12 semiconductors and 13% off for the holes of nine, which were mostly too light."}, "notes": ["A carrier's mass is the harmonic mean over directions.", "The distance to the next band is the least at one k-point, among the states within 0.1 eV of the edge.", "Spin–orbit coupling on its heavy atoms can change the masses markedly.", "Real 4f levels, which are left out, can lie within the gap, and then take the place of a band edge.", "Coordinates of k are in the reciprocal axes of the conventional cell.", "The remaining notes are on the crystal's structure and ground state.", "Nd and Tb are calculated as trivalent, with their 4f electrons held in the core, so those moments and levels are left out. Their PAW files are pslibrary's, regenerated with an added f projector that was set by agreement with VASP.", "The gap in r²SCAN+rVV10 is typically 20 to 30% too narrow, by our tests.", "With spin–orbit coupling a gap in r²SCAN+rVV10 is usually too narrow, so it needn't be nearer the real one than the gap without.", "The ground state's values with spin–orbit coupling are our DFT code's without it, plus the changes that VASP finds in r²SCAN, since our DFT code can't add it with our PAW files that hold 4f electrons in the core."], "caution": "The crystal's structure or ground state is in some doubt; see the notes after the results.", "values": {"electron_mass_mₑ": 0.48, "electron_masses_by_direction_mₑ": {"along b": 0.41, "along a": 0.41, "normal to the ab plane": 0.72}, "electron_density_of_states_mass_mₑ": 1.3, "effective_density_of_conduction_states_at_300_K_per_cm3": 3.8e+19, "conduction_bottom_at": "zone-boundary point k = (0, 1, 0)", "distance_to_the_next_conduction_band_eV": 0.23, "hole_mass_mₑ": 0.53, "hole_masses_by_direction_mₑ": {"along b": 0.38, "along a": 0.38, "normal to the ab plane": 2.1}, "hole_density_of_states_mass_mₑ": 1.0, "effective_density_of_valence_states_at_300_K_per_cm3": 2.5e+19, "valence_top_at": "Γ", "distance_to_the_next_valence_band_eV": 0.0}, "structure": {"cell": {"a": 7.807, "b": 13.522, "c": 8.513, "beta": 107.81}, "sites": [["K", "2a", 0, 0, 0], ["K", "4g", 0, 0.3356, 0], ["Nd", "2d", 0, 0.5, 0.5], ["Tb", "4h", 0, 0.167, 0.5], ["Te", "4i", 0.2312, 0, 0.7138], ["Te", "8j", 0.2416, 0.33, 0.7146]], "relaxed_in": "r²SCAN+rVV10", "starting_structure": "a calculated one from the Alexandria database"}, "ground_state": {"method": "r²SCAN+rVV10", "program": "our DFT code", "energy_above_hull_meV_per_atom": 1, "magnetic_order_without_4f_moments": "none"}, "notes_on_the_results": {"notes": ["Two bands meet at the valence top, to within 5 meV.", "The remaining notes are on the crystal's structure and ground state.", "The ground state's band edges weren't searched for again with spin–orbit coupling, so its gap with that may be too wide."]}, "run_times": {"this_property": ["Our DFT code, r²SCAN+rVV10 single point with band energies, 6 runs (12 atoms, 3×3×3 k-mesh): from 17 s (bands at 46 k-points) to 37 s (bands at 320 k-points) on 16 vCPUs, summing to 2.4 min.", "BoltzTraP2, band interpolation and Boltzmann transport (12 atoms, 6 bands, 729 irreducible k-points): 26 s on 4 vCPUs (Intel Xeon).", "Together these used 40 vCPU-minutes."]}}